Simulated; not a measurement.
{"formula": "LaB3O6", "space_group": "C2/c", "property": "point defect", "of": {"defect": "B vacancy", "site": ["B", "4e", 0, 0.7784, 0.25]}, "method": {"name": "r²SCAN supercell at one k-point, searched from several starting structures in PBEsol, corrected for its size, and set against HSE06's band edges", "program": "VASP 6.6.1, with our DFT code for the band edges and the permittivity, and pydefect 0.10.1 for the correction", "known_error": "This sort of defect wasn't checked systematically, but donors' levels deeper than 0.1 eV were 0.4 eV from measured ones on average, and anion vacancies' 0.6 eV, and localised holes were up to 0.8 eV too deep; formation energies were 0.5 eV off for Schottky and Frenkel pairs, nearly all in halides, and a like calculation of neutral oxygen vacancies was 0.8 eV off."}, "notes": ["At a charge of −1 or above, the vacancy's holes can bond the anions around it in many ways. So further starting structures brought those anions together, or moved one towards the empty site. The most promising new structures, if any, were also relaxed in r²SCAN, and count where it finds them clearly lower. A still lower one isn't ruled out. Much of the conduction-band bottom lies on La, whose 4f levels r²SCAN misplaces, so the defect's levels are less sure than usual.", "The remaining notes are on the crystal's structure and ground state.", "The gap in r²SCAN is typically 20 to 30% too narrow, by our tests."], "caution": "Some of these results are doubtful; see the notes after them.", "values": {"host_band_gap_eV": 7.39, "stable_charges": [3, 2, 1, -2, -3], "further_charges_may_be_stable": true, "transition_levels": [{"charges": "+3/+2", "above_valence_band_eV": 0.56, "below_conduction_band_eV": 6.83}, {"charges": "+2/+1", "above_valence_band_eV": 0.66, "below_conduction_band_eV": 6.74}, {"charges": "+1/-2", "above_valence_band_eV": null, "below_conduction_band_eV": null}, {"charges": "-2/-3", "above_valence_band_eV": 3.09, "below_conduction_band_eV": 4.3, "kind": "hole localised at the defect"}], "formation_energy_with_fermi_level_at_valence_band_top_eV": {"+3": 2.18, "+2": 2.74, "+1": 3.4, "0": 5.27, "-1": 6.74, "-2": 8.35, "-3": 11.44}, "formation_energy_with_fermi_level_in_mid_gap_eV": 0.35, "growth_for_these_energies": {"favours_the_defect": "most", "chemical_potentials_from_elements_at_0_K_eV": {"B": -4.92}, "in_equilibrium_with": ["the phases into which the crystal would decompose, in its place", "O₂ gas at 1000 K and 1 bar", "solid LaBO₃ from the Materials Project", "solid La₄B₁₄O₂₇ from the Materials Project"]}, "opposite_growth": {"chemical_potentials_from_elements_at_0_K_eV": {"B": -0.17}, "in_equilibrium_with": ["the phases into which the crystal would decompose, in its place", "solid LaBO₃ from the Materials Project", "solid La₄B₁₄O₂₇ from the Materials Project", "solid B₆O from the Materials Project"], "adds_to_formation_energy_eV": 4.75}, "unpaired_electrons": {"+3": 0, "+2": 1, "+1": 0, "-2": 1, "-3": 0}, "capture_of_a_carrier": {"charge_before": -2, "captures": "electron", "zero_phonon_line_eV": 4.3, "relaxation_energy_eV": 1.31, "mean_phonon_energy_meV": 103, "huang_rhys_factor": null, "classical_barrier_to_nonradiative_capture_eV": 1.7, "emission_peak_if_radiative_eV": 2.99, "emission_width_at_300_K_eV": 0.88}}, "structure": {"cell": {"a": 9.943, "b": 8.177, "c": 6.515, "beta": 127.09}, "sites": [["La", "4e", 0, 0.1994, 0.25], ["B", "4e", 0, 0.7784, 0.25], ["B", "8f", 0.2264, 0.4304, 0.08], ["O", "8f", 0.1029, 0.3123, 0.9893], ["O", "8f", 0.1062, 0.1142, 0.7163], ["O", "8f", 0.2012, 0.4162, 0.4957]], "relaxed_in": "r²SCAN", "starting_structure": "a measured one from the Crystallography Open Database"}, "ground_state": {"method": "r²SCAN", "program": "our DFT code", "energy_above_hull_meV_per_atom": 7, "magnetic_order": "none"}, "notes_on_the_results": {"notes": ["Charges from +3 to −3 were calculated, in a supercell of 80 atoms whose images lie 9.9 Å apart. There, at one mean-value k-point, away from Γ, VASP relaxed 46 defect structures with PBEsol, and then, with r²SCAN, the best at each charge that the defect held. A relaxation stops, often at its first step in the second functional, once it is predicted to gain under 4 meV more in the first or 8 meV in the second, and that gain is counted. One that runs out of steps may have up to 50 meV left. The size correction (after Kumagai and Oba) uses a static permittivity of 8.1 to 9.5 by axis. Of two sites it is on the one that is lowest at a charge of −3, by 0.47 eV in PBEsol. Its other charges were started only there, and on another site its levels may differ.", "Aligned by the mean electrostatic potential, HSE06's valence-band top lies 0.85 eV below r²SCAN's, and its conduction-band bottom 1.03 eV above r²SCAN's, whose gap is 5.52 eV with the supercell's settings. Unless it is said below, a deep level stays put while those edges move, so its depth changes by that edge's shift.", "The level (+1/−2) isn't settled, since if the localised hole comes out too deep, it comes out too near the valence band. The crossing (+1/−3) doesn't depend on that, and lies 2.01 eV above the valence-band top. At the level (−2/−3) the hole is localised on a single O (one with 2 B and 1 La neighbours). Its energy is taken from the orbital that it empties, in the distorted cell with that orbital filled, since r²SCAN would spread it out, and moves with the valence-band top from r²SCAN to HSE06.", "At a charge of −3, one O atom nearby moves 1.0 Å, and then has 2 B at 1.52 Å, while 3 other O atoms move 0.5 to 0.7 Å. At a charge of +1, one O atom nearby moves 1.7 Å, into the empty site, and then has 2 O at 1.43 to 1.51 Å, while 2 other O atoms move 0.9 to 1.0 Å. At a charge of +2, with one unpaired electron and 88% of the atoms' spin on two O, one O atom nearby moves 1.2 Å, and then has 1 O at 1.25 Å, while 3 other O atoms move 0.9 to 1.1 Å. At a charge of +3, one O atom nearby moves 1.4 Å, into the empty site, and then has 2 O at 1.43 Å, while 3 other O atoms move 0.9 to 1.4 Å, and 4 atoms have between them formed 3 O–O bonds of 1.44 Å. At a charge of −2 the defect has the localised hole. 78% of its orbital is on one O, with 8% on another O nearby. The first O's 2 bonds to B, of 1.37 to 1.58 Å, change by between −0.01 and +1.14 Å, and its bond to La, of 2.68 Å, shortens by 0.06 Å. The O moves 0.65 Å relative to those neighbours. A bond breaks between one B and one O, which part from 1.58 to 2.72 Å.", "At a charge of −1 it or the atoms near it can rearrange, but the best such structure that was found misses being stable by 0.03 eV where it comes nearest: one O atom nearby moves 1.7 Å, and then has 1 B at 1.43 Å and 1 O at 1.47 Å.", "These energies put the crystal 7 meV per atom above its competing phases of other formulas, which is within the functional's error, so it is taken as level with them, which narrows the chemical potentials' range or fixes them.", "At a charge of −2 the defect can capture an electron from the conduction-band bottom, which frees 4.30 eV. The atoms then move, by 5.0 amu^½ Å in mass-weighted distance, and give 1.31 eV to phonons, so the emission peaks at 2.99 eV. Of that relaxation, 0.49 eV is the correction for the cell's size, mostly for the ions' polarisation beyond it. The motion and its forces are only those within the cell. By the forces that set off that motion, the phonons' mean energy is 103 meV, and so the Huang–Rhys factor is 13. That makes the band 0.87 eV wide at half its height in the cold, and 0.88 eV at 300 K. The two states' parabolas cross 1.7 eV up, which is the classical barrier to capture without light. Any error in HSE06's gap passes into these energies. Stiff modes rule the phonons' mean energy, and far softer ones the atoms' motion, so that Huang–Rhys factor can't be trusted. In our tests in GaN, this method's emission peaks were 0.15 to 0.9 eV too low.", "By this method a hole also traps itself in the perfect crystal, by 0.64 eV, so no more than the rest of its depth binds it to the defect.", "These numbers aren't settled, and are only for information. Counted from the valence-band top, the runs put the level (+1/−2) at 1.65 eV.", "O₂ is taken as no richer than at 1000 K and 1 bar, and all else is at 0 K. With the Fermi level less than 3.58 eV below the conduction-band bottom its energy is below zero, so it would form until it had pushed the Fermi level back.", "The size correction reaches 2.1 eV, so the energy at a charge of −3 is less sure. The level (+3/+2) lies inside r²SCAN's own valence band, and would leave the gap if it moved with that edge to HSE06's. The level (+2/+1) lies inside r²SCAN's own valence band, and would leave the gap if it moved with that edge to HSE06's. By this method, the last hole at a charge of +3 and +2 is bound hardly more deeply, if at all, than one that traps itself in the perfect crystal, which gains 0.64 eV with its self-interaction avoided. So it may belong or pass to the host, and those charges may not be stable. The charge +2 is stable by only 0.05 eV, which is within this method's error, so it may not be stable at all. Only the nearest neighbours are listed, so longer bonds may be left out. HSE06 often makes so wide a gap too narrow, by a few tenths of an eV or, in the widest, by over 2 eV, so levels may lie further from one edge or both than is given, and one just inside the true gap may be missed. The edges' error also passes into the formation energies of charged states, and of those with a shallow or localised carrier.", "Another form of this crystal is 5 meV per atom lower, so this one may be unstable to a distortion that this supercell can't hold."]}, "run_times": {"this_property": ["Our DFT code, r²SCAN single point (20 atoms, 48 k-points): 12 s on 4 vCPUs (AMD EPYC).", "Our DFT code, HSE06 single point with band energies (20 atoms, 3×3×3 k-mesh, bands at 2 k-points): 50 s on 16 vCPUs (AMD EPYC).", "Our DFT code, r²SCAN single point with band energies (20 atoms, 100 k-points, bands at 4 k-points): 13 s on 4 vCPUs (AMD EPYC).", "Our DFT code, r²SCAN DFPT Γ-point phonons, permittivity and Born charges with their ground state (20 atoms, 48 k-points, further k-points of its own for the field's response): 25 s on 16 vCPUs (AMD EPYC).", "pydefect, finite-size charge corrections, 63 runs: 2 to 8 s each on 4 vCPUs, summing to 3.3 min.", "Its runs, timed or not, include those on the perfect crystal, and any on an element, but not those behind its hull of competing phases."]}}